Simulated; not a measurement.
{"formula": "Sn3GeS4", "space_group": "Pm", "property": "orbital make-up of the electronic states", "method": {"name": "r²SCAN+rVV10, with Löwdin's projections of the states", "program": "our DFT code", "known_error": "In our tests on 61 crystals, our DFT code and VASP agreed within 0.05 eV on a centre and 1 point on a share nine times in ten, but another choice of orbitals often changes a share by 10 to 60% of itself, and typically moves a centre by 0.1 eV, or by 0.3 for an early metal's d and 0.7 for a metal's p."}, "notes": ["Our DFT code projects the states on free atoms' orbitals, made orthogonal by Löwdin's method, and our own script averages over energy, so counts and shares are approximate.", "A shell's centre is the mean energy of the middle 80% of its filled states, over all its element's atoms, and its marks are the means around their 10% and 90% points. Its count includes its share of the bonds, so a formally empty shell has one too.", "Energies are from the valence-band top, and states are counted down to −17 eV. A shell may have gaps between its marks, so its centre is a mean and needn't be a level. Weight in a distant band can pull a mark far out, and the centre too.", "The shares of the highest filled and the lowest empty state are means over any states that are degenerate with them. Those within 0.3 eV can differ, since a flatter band nearby can outweigh that state.", "The rest of the states lies in shells that aren't named, such as most elements' outer s, or in no orbital, as between the atoms.", "These states are calculated without spin–orbit coupling, which would split Sn 5p."], "caution": "The crystal's structure or ground state is in some doubt; see the notes after the results.", "structure": {"cell": {"a": 4.446, "b": 3.87, "c": 11.003, "beta": 90.12}, "sites": [["Sn", "1a", 0, 0, 0], ["Sn", "1a", 0.2444, 0, 0.4868], ["Sn", "1b", 0.4963, 0.5, 0.7304], ["Ge", "1b", 0.7311, 0.5, 0.2333], ["S", "1a", 0.3857, 0, 0.2534], ["S", "1a", 0.8876, 0, 0.7606], ["S", "1b", 0.3904, 0.5, 0.9632], ["S", "1b", 0.8531, 0.5, 0.4478]], "relaxed_in": "r²SCAN+rVV10", "starting_structure": "a calculated one from the Open Quantum Materials Database"}, "values": {"filled_shells": {"Sn 5s": {"electrons_per_atom": 1.8, "centre_eV": -5.79, "lower_mark_eV": -10.0, "upper_mark_eV": -0.9}, "Sn 5p": {"electrons_per_atom": 1.8, "centre_eV": null, "lower_mark_eV": null, "upper_mark_eV": -1.3}, "Ge 4s": {"electrons_per_atom": 1.8, "centre_eV": -7.1, "lower_mark_eV": -11.8, "upper_mark_eV": -1.3}, "Ge 4p": {"electrons_per_atom": 2.0, "centre_eV": null, "lower_mark_eV": null, "upper_mark_eV": -1.5}, "S 3p": {"electrons_per_atom": 4.6, "centre_eV": -3.42, "lower_mark_eV": -6.9, "upper_mark_eV": -1.2}}, "shares_within_0.3_eV_of_the_valence_band_top_percent": {"S 3p": 47, "Sn 5s": 37, "Sn 5p": 10, "Ge 4p": 2, "Ge 4s": 1, "the rest": 3}, "shares_within_0.3_eV_of_the_conduction_band_bottom_percent": {"Sn 5p": 51, "S 3p": 16, "Ge 4p": 8, "Sn 5s": 5, "Ge 4s": 3, "the rest": 17}, "shares_of_the_highest_filled_state_percent": {"S 3p": 47, "Sn 5s": 41, "Sn 5p": 7, "Ge 4p": 2, "Ge 4s": 1, "the rest": 3}, "shares_of_the_lowest_empty_state_percent": {"Sn 5p": 55, "S 3p": 12, "Ge 4p": 9, "Sn 5s": 2, "Ge 4s": 2, "the rest": 20}}, "ground_state": {"method": "r²SCAN+rVV10", "program": "our DFT code", "energy_above_hull_meV_per_atom": 15, "magnetic_order": "none"}, "notes_on_the_results": {"notes": ["Part of Sn 5p lies far down, among the s bands, which pull its lower mark down to −13.1 eV, and can pull its centre too, which comes out at −4.59 eV, so neither is given as a value.", "Part of Ge 4p lies far down, among the s bands, which pull its lower mark down to −12.9 eV, and can pull its centre too, which comes out at −4.62 eV, so neither is given as a value.", "The remaining notes are on the crystal's structure and ground state.", "At its size, the gap in r²SCAN+rVV10 is typically 20 to 40% too narrow, by our tests, and can be under half the real one."]}, "run_times": {"this_property": ["Our DFT code, r²SCAN+rVV10 single point with density of states (8 atoms, 126 k-points, 910-point k-mesh for the density of states): 27 s on 16 vCPUs (AMD EPYC)."]}}